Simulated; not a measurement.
{"film": "amorphous In–Ga–Zn oxide (In:Ga:Zn = 2:1:2)", "defect": "one added H", "method": "Plane-wave PAW DFT in VASP 6.6.1, with the potentials In_d, Ga_d_GW, Zn, O and H, at 450 eV, in a periodic amorphous cell of about 72 metal atoms, made self-consistent at the one k-point (¼, ¼, ¼). Each run begins with a rough one in PBEsol, which in a charged cell gives a BRMIX warning, as it starts from neutral atoms. Every run is a single point at a structure that r²SCAN relaxed in our DFT code, in a cell that a learned potential had quenched. A defect's structure is a minimum from a search about one site. It needn't be the lowest there, nor its charge the stable one. The cell has one defect for about 100 O, and a uniform background cancels any charge. Its O are matched to the perfect film's by the least movement, which also names any vacant site, and a distance from the defect is from the nearest of that site and its H. r²SCAN and LAK are meta-GGAs, and HSE06 is a screened hybrid. A shift is a core electron's binding energy, as XPS sees it, less its element's mean in the perfect cell. An initial-state shift has no hole, and is that of the depth of r²SCAN's 1s level, for the metals too. A shift with the hole comes from the cost in total energy of taking an electron from one atom's O 1s, In 3d, Ga 2p or Zn 2p shell and out of the cell, while the valence electrons relax, without spin, and the atoms and the other core electrons are held. That cost less the 1s level's depth is set against its mean over eight O, or two atoms of that metal, drawn at random from the perfect cell, and the difference is added to the initial-state shift. A defect's cell is aligned with the perfect one on the levels of the half of the atoms that lie furthest from the defect. The atoms described are any hydroxyl's O, the nearest metal to any H on metal and, where electrons are trapped, the nearby metal or pair of metals whose spheres gain most s electrons in r²SCAN. Beside an H, those must also match the metals that hold the electrons in our DFT code. If that leaves no O or no metal, the most changed one is added, which is that within 4 Å whose 1s level the defect moves most, up or down. In, Ga and Zn count as bonded to O within 2.65, 2.35 and 2.5 Å, and to H within 2.45, 2.2 and 2.25, and H to O within 1.3.", "film's_making": "The film is modelled by 7 cubic, periodic and stoichiometric cells of 161 atoms, with no surface and no hydrogen of their own. A learned potential cooled each from a melt, at 10 K/ps from 1,900 to 700 K, at no pressure. 1 more of this film's cells was dropped for beginning to crystallise. r²SCAN relaxed the cells to zero pressure, though a cube keeps a shear stress of about 1 GPa, and aged them: it put a vacancy (neutral, and +2) or a proton at each O, or a hydride beside each metal atom, relaxed, undid that and relaxed again, and kept any form that was over 0.04 eV lower with no O–O or metal–metal bond. A wider search can still find lower ones. A sputtered or ALD film isn't made so, and its structure may differ.", "known_errors": "An initial-state shift can have the wrong sign beside a defect: in our first 450 or so defects, r²SCAN's hole added 0.4 to 1.0 eV at a hydroxyl, and took 0.3 to 1.0 eV from a metal with trapped electrons, 0.2 ± 0.1 from a hydride's metal and 0.1 ± 0.2 from an O beside a vacancy. Beside a charged defect that was alone, with no free carriers, the shifts would be roughly 0.2 eV higher for each positive charge and lower for each negative one, which can be 100% of them, and that isn't added. The few drawn atoms leave the zero of the shifts with a hole unsure by about 0.04 eV, or 8% of a shift of 0.5 eV. In five defects' cells, a cutoff of 600 eV or four k-points moved r²SCAN's shifts by at most 0.01 eV, or 2% of their mean size. Between gases, such shifts were within about 5% of those of PySCF with all electrons, though each metal had only two or three gases. No larger cell was tried, and no second code has repeated a film.", "lab_check": "Against hydroxyls' measured O 1s shifts in eight crystalline hydroxides and oxyhydroxides, r²SCAN's were 14% (0.16 eV) off on average, mostly too small, which passes our bar of 25%. LAK's and HSE06's were 12% off. In amorphous InGaZnO₄, ZnGa₂O₄ and ZnAl₂O₄, seven separations of O 1s from a metal's line, less the same in that metal's own oxide, were 92% (0.23 eV) off in r²SCAN, which misses that bar, though the sources themselves scatter by 0.1 to 0.3 eV. The shifts of metal–metal bonds in GaSe and InSe had the right sign and were 33% too small, but are too few for a test. No shift at a vacancy or a hydride was checked.", "series": "XPS shifts: added H atoms in amorphous In–Ga–Zn oxide (In:Ga:Zn = 2:1:2)", "cell": {"name": "cell 5, site 114, from a later search", "atoms_with_no_defect": "In28 Ga14 Zn28 O91", "side_Å": 12.76, "film's_density_g/cm³": 6.03}, "charge": "−1", "hydrogen_is": "a hydroxyl", "atoms_within_4_Å_of_the_defect_or_described_below,_by_their_numbers_in_this_cell,_xyz_in_Å": "H 161: 0.00 0.00 0.00; O 111: 0.23 0.74 0.58; O 147: -1.53 -0.98 1.35; Ga 37: 1.07 -2.04 -0.07; Ga 30: -0.85 0.44 2.36; Ga 28: -0.34 -1.61 -1.95; Zn 53: -0.93 2.43 -0.05; In 7: 2.12 1.54 -0.18; Ga 33: -2.60 -0.42 -0.07; O 148: 1.38 -1.70 1.73; O 125: -2.50 1.33 -0.69; O 91: 0.59 2.68 -1.25; O 114: -2.16 -1.65 -1.33; Ga 38: 2.18 -0.10 2.33; O 134: -1.45 2.23 1.98; O 79: 3.29 -0.23 0.58; O 126: 2.25 1.74 1.94; O 127: 0.59 0.16 3.45; O 123: 0.01 -3.54 0.22; O 90: 0.08 -0.70 -3.52; O 98: 2.61 1.29 -2.40; In 17: -1.62 -3.08 1.69", "about_this_form": ["Its H is bonded as at charge +1, and metals nearby trap the two further electrons. Except in Ga-rich films with no In, such forms nearly always lie over their site's form at +1 in HSE06, even with the Fermi level at the conduction edge.", "The film doesn't go back once this defect is undone, so its changes include a lasting rearrangement."], "atoms": [{"line": "O 1s of atom 111", "is": "a hydroxyl's O", "neighbours_(and_how_many_O_each_metal_has)": "Ga at 2.10 Å (5 O), Zn at 2.14 Å (5 O), In at 2.19 Å (6 O); H at 0.971 Å", "from_the_defect_Å": 0.97, "in_the_perfect_film": "Ga at 1.81 Å (4 O), Ga at 1.86 Å (4 O), In at 2.33 Å (6 O)", "moved_from_there_Å": 2.19, "initial-state_shift_in_r²SCAN_eV": 0.76, "of_which_the_change_from_the_perfect_film_eV": 0.52, "shift_with_the_hole_eV": {"r²SCAN": 1.32, "LAK": 1.4, "HSE06": 1.33}}, {"line": "Ga 2p of atom 28", "is": "a metal with a share of the trapped electrons", "neighbours": "O at 1.86, 1.90 and 1.93 Å; nearest metal Ga at 2.39 Å", "from_the_defect_Å": 2.55, "in_the_perfect_film": "O at 1.84, 1.86, 1.87 and 1.90 Å; nearest metal Ga at 2.88 Å", "moved_from_there_Å": 0.32, "s_electrons_gained_in_r²SCAN": 0.1, "initial-state_shift_in_r²SCAN_eV": 0.23, "of_which_the_change_from_the_perfect_film_eV": 0.12, "shift_with_the_hole_eV": {"r²SCAN": -0.15, "LAK": -0.18, "HSE06": -0.19}}, {"line": "Ga 2p of atom 37", "is": "a metal with a share of the trapped electrons", "neighbours": "O at 1.86, 1.86 and 1.88 Å; nearest metal Ga at 2.39 Å", "from_the_defect_Å": 2.31, "in_the_perfect_film": "O at 1.81, 1.82, 1.83 and 1.86 Å; nearest metal Ga at 2.88 Å", "moved_from_there_Å": 0.22, "s_electrons_gained_in_r²SCAN": 0.08, "initial-state_shift_in_r²SCAN_eV": 0.06, "of_which_the_change_from_the_perfect_film_eV": 0.34, "shift_with_the_hole_eV": {"r²SCAN": -0.35, "LAK": -0.38, "HSE06": -0.4}}], "other_atoms_within_4_Å": {"columns": "the atom (and its neighbours), its distance from the defect in Å, its initial-state shift in r²SCAN, and the change in that from the perfect film, in eV", "rows": ["O 147 (InGa2) 2.26 0.29 -0.25", "Ga 30 (5 O, was 4 O) 2.55 0.28 -0.18", "Zn 53 (5 O, was 4 O) 2.60 -0.12 -0.32", "In 7 (6 O) 2.63 0.01 0.02", "Ga 33 (4 O) 2.64 0.16 0.03", "O 148 (InGa2) 2.79 -0.09 -0.15", "O 125 (InGaZn2) 2.91 0.24 0.03", "O 91 (InGaZn) 3.01 -0.49 -0.22", "O 114 (Ga2Zn) 3.03 0.20 -0.08", "Ga 38 (5 O) 3.19 -0.18 -0.11", "O 134 (InGaZn2) 3.32 0.53 -0.35", "O 79 (In2GaZn) 3.35 -0.23 -0.07", "O 126 (In2Ga) 3.44 -0.63 -0.37", "O 127 (Ga2Zn) 3.50 -0.19 -0.18", "O 123 (In2GaZn) 3.55 -0.47 -0.04", "O 90 (In2Ga) 3.59 -0.07 0.27", "O 98 (In3Ga) 3.77 0.28 0.27", "In 17 (5 O) 3.86 0.23 -0.01"]}, "initial-state_shifts_in_r²SCAN_of_the_cell's_90_O_other_than_a_hydroxyl's": {"mean_change_from_the_perfect_film_of_the_12_within_4_Å_eV": -0.1, "greatest_eV": {"here": 0.83, "at_the_same_sites_in_the_perfect_film": 1.16}, "number_over_+0.8_eV": {"here": 1, "at_the_same_sites_in_the_perfect_film": 4}}, "rough_addition_to_the_shifts_beside_the_defect_if_it_were_alone,_with_no_background_or_free_carriers,_as_a_point_charge_in_the_film's_calculated_static_permittivity_eV": -0.2, "mean_seconds_for_one_hole_on_16_vCPUs,_with_the_last_two_starting_from_r²SCAN's_orbitals": {"the start in PBEsol": 302, "r²SCAN": 450, "LAK": 581, "HSE06": 3089}, "run_times": ["r²SCAN ground state, with core levels and field gradients, in VASP, 2 runs (161 to 162 atoms): 564 to 936 s each on 16 vCPUs (AMD EPYC).", "single points with a core hole in r²SCAN, then LAK, then HSE06, in VASP, 3 runs (162 atoms): 3,727 to 4,788 s each on 16 vCPUs (AMD EPYC).", "LAK ground state, with core levels and field gradients, in VASP (162 atoms): 1,125 s on 16 vCPUs (AMD EPYC).", "HSE06 ground state, with core levels and field gradients, in VASP (162 atoms): 2,717 s on 16 vCPUs (Intel Xeon)."]}